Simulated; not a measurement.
{"formula": "Sr4In2N", "space_group": "I4_1/amd", "property": "vacancy", "of": {"defect": "In vacancy", "charge": 0}, "method": {"name": "r²SCAN supercell, relaxed in a fixed cell", "program": "dft", "known_error": "In 25 pure metals the vacancy's energy was 0.3 eV from the measured one on average and up to 1.1 eV off; no alloy or metallic compound was checked, and of magnetic compounds only two oxides, whose O vacancies were 0.3 and 0.9 eV too high."}, "notes": ["It is in a supercell of 56 atoms that repeats every 10.5 Å.", "Its cell was run without spin, so no moment was looked for.", "In the compound the chemical potential of In is at most its element's, and wherever it is lower, the vacancy costs less by as much."], "caution": "Some of these results are doubtful; see the notes after them.", "structure": {"origin_choice": 2, "cell": {"a": 5.237, "c": 30.694}, "sites": [["Sr", "8e", 0, 0.25, 0.1253], ["Sr", "8e", 0, 0.25, 0.793], ["In", "8e", 0, 0.25, 0.2835], ["N", "4a", 0, 0.75, 0.125]], "relaxed_in": "r²SCAN", "starting_structure": "a calculated one from the Materials Project"}, "values": {"formation_energy_with_its_atom_put_in_its_element_eV": 1.91, "the_same_with_no_atom_moved_eV": 2.15, "element_as": "tetragonal In (space group I4/mmm)", "change_of_net_moment_muB": null}, "ground_state": {"method": "r²SCAN", "program": "dft", "energy_above_hull_meV_per_atom": 0, "magnetic_order": "none"}, "notes_on_the_results": {"notes": ["Relaxing moves the nearest atoms: 2 In by 0.16 Å outwards; 10 Sr by between 0.19 Å inwards and 0.17 Å outwards.", "One In lies 9.7 Å away, about as far as the supercell reaches, yet its bond to one Sr, which is 7.1 Å from the defect, goes from 3.85 to 3.99 Å. So the distortion may be that of the defect and its copies together, and a lone one's may differ. A learned potential (PET-OMat) gave DFT its first guess, and found no other low minimum by pushing the atoms around this vacancy."]}, "run_times": {"this_property": ["The learned potential PET-OMat, relaxations of a supercell with a vacancy (55 atoms, 1 defect position): 26 s on 16 vCPUs (AMD EPYC).", "r²SCAN relaxation in a fixed cell, 2 runs (12 k-points): 50 s (56 atoms, 4 steps) and 61 s (55 atoms, 5 steps) on 16 vCPUs (AMD EPYC).", "r²SCAN single point, 3 runs: from 29 s (14 atoms, 360 k-points) to 3.6 min (55 atoms, 90 k-points) on 16 vCPUs (AMD EPYC), summing to 4.7 min.", "r²SCAN single point (14 atoms, 48 k-points): 19 s on 4 vCPUs (AMD EPYC).", "Together these used 1.9 vCPU-hours.", "Its runs, timed or not, include those on the perfect crystal, but not any shared ones behind its element's energy."]}}